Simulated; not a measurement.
{"reaction": "Zr(MeCp)(OiPr)3 → Zr(MeCp)(OiPr)2 + OiPr", "what": "Loss of OiPr from triisopropoxo(methylcyclopentadienyl)zirconium as a radical, in the gas", "ligands": {"MeCp": "methylcyclopentadienyl", "OiPr": "isopropoxo"}, "about": "Each species is calculated as one uncharged molecule in vacuum, in its lowest form found, whatever its form in a real solid, liquid or vapour. Molecules are chosen to fill series, and some have never been made.", "series": ["Loss of OiPr from M(MeCp)(OiPr)3 as a radical, in the gas", "Loss of X from Zr(MeCp)X3 as a radical, in the gas", "Loss of OiPr from Zr(OiPr)3Z as a radical, in the gas"], "method": {"program": "The DFT code, in Gaussian basis sets, with all electrons and scalar relativity (X2C).", "structures": "Shapes, conformers and spins were searched with the learned potential OrbMol-v2. The lowest few of each spin were then relaxed in PBE0-D3(BJ), which also gave the harmonic vibrations. That used x2c-TZVPPall on C and H, and the energies' basis on other atoms.", "energies": "Single points on those structures, each with a search for lower electronic states, in x2c-TZVPPall (quadruple zeta from K on) with added diffuse functions, and with no counterpoise correction. Open shells are unrestricted, and so is a singlet where that lowers it. Each species has the spin that is lowest in ωB97M-V, which is the main method. ωB97M(2) is a double hybrid. Its second-order term can fail badly for a partly filled d shell, above all in the first row.", "thermal_terms": "An ideal gas at 1 bar, of rigid rotors with PBE0-D3(BJ)'s unscaled harmonic vibrations. The entropy of modes under about 100 cm⁻¹ is damped by Grimme's formula. Only one conformer counts, so entropies and free energies of floppy molecules are rough. All the methods share these terms, and the spin–orbit shift.", "charges_and_bond_orders": "Intrinsic charges and spin populations come from the DFT code's own form of intrinsic atomic orbitals, and bond orders are Wiberg–Mayer indices in similar orbitals.", "spin_orbit_coupling": "Its shift is that of self-consistent two-component PBE0, in a triple-zeta basis with spin–orbit core potentials on heavy atoms. A light degenerate radical has its first-order lowering instead, and a free F, Cl or Br atom has its hydride's shift plus that lowering (an atom's from the DFT code's built-in PBE atom)."}, "check_against_measurements": "This reaction counts as unchecked, as the check had too few cases like it. On 30 measured transition metals' bond enthalpies (nearly all to F, Cl or methyl, and none of them to Zr or Hf), ωB97M-V is off by a mean of 18 kJ/mol (4.8%), and passes the marks that were set beforehand.", "check_of_the_search": "Of 139 random reactions that were searched again, with 2.5 times the effort and other random starts, 0 of 263 species and 2 of 32 saddles came out over 4 kJ/mol lower. The largest fall in a barrier was 41 kJ/mol (13%). The reaction enthalpies moved by a mean of 0.1 kJ/mol (0.04%). That leaves out 1 whose repeat hadn't ended.", "products_less_reactants": {"enthalpy_at_298_K_kJ_per_mol": {"ωB97M-V": 452.5, "PBE0-D3(BJ)": 434.0, "r²SCAN-D4": 432.6, "ωB97M(2)": 457.4}, "agreement": "The 4 values agree on its sign. They span 25 kJ/mol, or 5% of ωB97M-V's.", "its_parts_kJ_per_mol": {"ωB97M-V electronic energy": 462.3, "spin–orbit shift": -0.1, "PBE0-D3(BJ) zero-point energy": -9.1, "heating to 298 K": -0.7}, "PBE0-D3(BJ)_entropy_at_298_K_J_per_mol_K": 187, "ωB97M-V_Gibbs_energy_at_1_bar_kJ_per_mol": {"298 K": 397, "500 K": 356, "700 K": 316}, "D3(BJ)_dispersion's_part_of_PBE0's_value_kJ_per_mol": 20.6}, "the_broken_bond_in_PBE0-D3(BJ)": {"ligand": "OiPr", "distances_Å": {"Zr–O": 1.936}, "bond_order": 0.96, "relaxed_force_constant_N_per_m": 323, "ligand's_intrinsic_charge_e": -0.38, "ligand's_Bader_charge_e": -0.66, "electronic_energy_to_part_the_unrelaxed_fragments_kJ_per_mol": 485, "their_relaxation_afterwards_kJ_per_mol": {"the rest": -37, "the ligand": -5}}, "ceilings_on_the_rate": {"method": "A rough ceiling, as no path was searched: the equilibrium constant, times the rate at which the two products would rejoin if every collision of hard spheres 5 Å across did so, and at most kT/h. A barrier to rejoining, a change of spin or the need to line up makes the real rate lower, perhaps by powers of ten. It's the forward rate alone, in the high-pressure limit, so a small molecule at a reactor's pressure can be far slower, and a surface far faster. The rates aren't checked against measurements, and an error of 10 kJ/mol changes one 8-fold at 300 °C. The methods share their entropies, whose error can be tenfold too, and isn't in the spread.", "200 °C": {"log10_of_the_rate_per_s": {"ωB97M-V": -30.2, "PBE0-D3(BJ)": -28.2, "r²SCAN-D4": -28.0, "ωB97M(2)": -30.7}, "spread_across_methods_in_powers_of_ten": 2.7, "in_ωB97M-V": {"set_by": "the products' parting", "ΔH_kJ_per_mol": 451, "log10_of_the_prefactor_of_exp(−ΔH/RT)_per_s": 19.6}}, "300 °C": {"log10_of_the_rate_per_s": {"ωB97M-V": -21.4, "PBE0-D3(BJ)": -19.7, "r²SCAN-D4": -19.6, "ωB97M(2)": -21.9}, "spread_across_methods_in_powers_of_ten": 2.3, "in_ωB97M-V": {"set_by": "the products' parting", "ΔH_kJ_per_mol": 450, "log10_of_the_prefactor_of_exp(−ΔH/RT)_per_s": 19.5}}, "400 °C": {"log10_of_the_rate_per_s": {"ωB97M-V": -15.3, "PBE0-D3(BJ)": -13.8, "r²SCAN-D4": -13.7, "ωB97M(2)": -15.7}, "spread_across_methods_in_powers_of_ten": 1.9, "in_ωB97M-V": {"set_by": "the products' parting", "ΔH_kJ_per_mol": 448, "log10_of_the_prefactor_of_exp(−ΔH/RT)_per_s": 19.5}}}, "species": [{"species": "Zr(MeCp)(OiPr)3", "name": "triisopropoxo(methylcyclopentadienyl)zirconium", "formula": "C15H28O3Zr", "spin": "singlet", "starts_relaxed": {"by the learned potential": 48, "by DFT, until clearly higher": 2}, "in_PBE0-D3(BJ)": {"bonds_to_the_centre": [{"ligand": "MeCp", "count": 1, "binds": "by 5 of its 5 possible donor atoms", "distances_Å": {"Zr–C": [2.53, 2.538, 2.542, 2.544, 2.558]}, "sum_of_those_bonds'_orders": 1.02, "ligand's_intrinsic_charge_e": -0.38}, {"ligand": "OiPr", "count": 3, "distances_Å": {"Zr–O": 1.933}, "bond_order": 0.97, "relaxed_force_constant_N_per_m": 328, "ligand's_intrinsic_charge_e": -0.38}], "angles_degrees": {"MeCp–Zr–O": [111, 113, 115], "O–Zr–O": [106]}, "centre's_charge_e": {"intrinsic": 1.51, "Bader": 2.5}, "dipole_moment_D": 0.95, "highest_filled_level_eV": -6.59, "orbital_gap_eV": 6.34, "zero_point_energy_kJ_per_mol": 1063.8, "entropy_at_298_K_J_per_mol_K": 714, "strongest_harmonic_infrared_bands_[cm⁻¹,km/mol]": [[1045, 386], [1180, 217], [1199, 894], [1235, 153], [3127, 243]], "atoms_Å": "Zr 0.000 0.000 0.000; C 1.212 -2.012 -0.961; C 1.143 -2.247 0.429; C 0.413 -3.356 1.108; C 1.927 -1.253 1.057; C 2.504 -0.435 0.057; C 2.060 -0.902 -1.190; H 0.702 -2.587 -1.721; H 0.050 -3.049 2.089; H 1.071 -4.218 1.250; H -0.444 -3.687 0.520; H 2.066 -1.144 2.123; H 3.144 0.418 0.228; H 2.295 -0.473 -2.153; C -2.078 0.192 -3.636; C -0.683 0.542 -3.151; C -0.247 1.921 -3.610; O -0.641 0.474 -1.760; H -2.366 -0.799 -3.283; H -2.799 0.916 -3.248; H -2.128 0.202 -4.726; H 0.022 -0.200 -3.559; H 0.756 2.146 -3.245; H -0.930 2.677 -3.217; H -0.243 1.989 -4.700; C 1.586 3.597 0.100; C 1.177 2.758 1.298; C 0.403 3.568 2.321; O 0.405 1.676 0.879; H 0.697 3.981 -0.406; H 2.207 4.442 0.404; H 2.149 2.994 -0.615; H 2.089 2.371 1.780; H 0.110 2.938 3.161; H -0.504 3.974 1.866; H 1.004 4.398 2.699; C -3.364 -1.963 0.020; C -2.690 -1.427 1.270; C -3.607 -0.510 2.059; O -1.526 -0.741 0.929; H -3.637 -1.135 -0.639; H -2.688 -2.623 -0.527; H -4.267 -2.524 0.268; H -2.416 -2.278 1.911; H -3.092 -0.126 2.940; H -4.505 -1.040 2.384; H -3.907 0.339 1.441"}}, {"species": "Zr(MeCp)(OiPr)2", "name": "diisopropoxo(methylcyclopentadienyl)zirconium", "formula": "C12H21O2Zr", "spin": "doublet", "⟨S²⟩_in_ωB97M-V": 0.752, "starts_relaxed": {"by the learned potential": 40, "by DFT, until clearly higher": 2}, "in_PBE0-D3(BJ)": {"bonds_to_the_centre": [{"ligand": "MeCp", "count": 1, "binds": "by 5 of its 5 possible donor atoms", "distances_Å": {"Zr–C": [2.489, 2.49, 2.498, 2.537, 2.556]}, "sum_of_those_bonds'_orders": 1.15, "ligand's_intrinsic_charge_e": -0.41}, {"ligand": "OiPr", "count": 2, "distances_Å": {"Zr–O": 1.931}, "bond_order": 1.01, "relaxed_force_constant_N_per_m": 353, "ligand's_intrinsic_charge_e": -0.36}], "angles_degrees": {"MeCp–Zr–O": [121, 125], "O–Zr–O": [115]}, "centre's_charge_e": {"intrinsic": 1.13, "Bader": 1.96}, "centre's_intrinsic_spin_population": 1.0, "dipole_moment_D": 0.33, "highest_filled_level_eV": -4.12, "orbital_gap_eV": 3.17, "zero_point_energy_kJ_per_mol": 806.7, "entropy_at_298_K_J_per_mol_K": 601, "strongest_harmonic_infrared_bands_[cm⁻¹,km/mol]": [[1045, 262], [1202, 591], [1222, 182], [3125, 116], [3131, 128]], "atoms_Å": "Zr 0.000 0.000 0.000; C 1.978 1.511 0.205; C 1.760 1.049 1.528; C 1.380 1.889 2.701; C 1.995 -0.337 1.531; C 2.365 -0.743 0.223; C 2.384 0.413 -0.588; H 1.901 2.539 -0.119; H 0.907 1.292 3.481; H 0.688 2.683 2.416; H 2.263 2.364 3.137; H 1.881 -0.989 2.385; H 2.636 -1.743 -0.079; H 2.615 0.444 -1.642; C -1.371 -1.330 3.510; C -2.151 -0.563 2.458; C -2.680 0.756 2.991; O -1.351 -0.334 1.338; H -2.004 -1.572 4.367; H -0.982 -2.260 3.093; H -0.528 -0.732 3.865; H -3.005 -1.178 2.142; H -3.227 1.289 2.212; H -3.350 0.594 3.838; H -1.851 1.387 3.321; C 0.326 0.174 -3.988; C -0.933 -0.083 -3.181; C -1.568 -1.417 -3.528; O -0.645 -0.039 -1.816; H 1.061 -0.611 -3.796; H 0.766 1.134 -3.713; H 0.108 0.188 -5.058; H -1.656 0.715 -3.397; H -0.866 -2.229 -3.326; H -1.847 -1.453 -4.583; H -2.463 -1.579 -2.926"}}, {"species": "OiPr", "name": "isopropoxyl radical", "formula": "C3H7O", "smiles": "CC(C)[O]", "spin": "doublet", "⟨S²⟩_in_ωB97M-V": 0.754}], "run_times": ["search over shapes, conformers and spins, with the learned potential OrbMol-v2, 3 runs (11 to 47 atoms): 14 to 908 s each on 4 vCPUs (AMD EPYC).", "PBE0-D3(BJ) relaxations and vibrations, in the DFT code (47 atoms): 884 s on 32 vCPUs (AMD EPYC).", "single points in four functionals, with PBE0's charges and bond orders, in the DFT code (47 atoms): 213 s on 32 vCPUs (AMD EPYC).", "PBE0-D3(BJ) relaxations and vibrations, in the DFT code (36 atoms): 1,470 s on 16 vCPUs (AMD EPYC).", "single points in four functionals, with PBE0's charges and bond orders, in the DFT code (36 atoms): 532 s on 16 vCPUs (AMD EPYC).", "PBE0-D3(BJ) relaxations and vibrations, in the DFT code (11 atoms): 35 s on 4 vCPUs (AMD EPYC).", "single points in four functionals, with PBE0's charges and bond orders, in the DFT code (11 atoms): 49 s on 4 vCPUs (AMD EPYC).", "PBE0 single points without and with spin–orbit coupling, in the DFT code, 2 runs (36 to 47 atoms): 81 to 365 s each on 16 vCPUs (AMD EPYC).", "PBE0 single points without and with spin–orbit coupling, in the DFT code (11 atoms): 33 s on 4 vCPUs (AMD EPYC).", "PBE0-D3(BJ) single points of the two unrelaxed fragments, in the DFT code (36 atoms): 38 s on 16 vCPUs (AMD EPYC)."]}